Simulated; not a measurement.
{"formula": "V3Fe4Ga", "space_group": "R-3m", "property": "optical response and colour of a metal", "method": {"name": "r²SCAN", "program": "dft", "known_error": "In our tests on 21 metals, its reflectance near 633 nm missed the measured one by 4 percentage points in the median, but by 19 to 28 in copper, TiN and AuAl₂, and in an earlier test by 38 in VN."}, "notes": ["The spectrum is that of independent particles, without local fields or spin–orbit coupling. The free electrons' damping isn't calculated, but taken as 0.1 eV. The transitions between bands are smeared by 0.1 eV, and their lifetimes, which would smooth peaks and dips, are left out.", "A reflectance is a flat surface's at normal incidence, and the colour is that of its mirror reflection in daylight. They and ε are means over polarisations. The film is free-standing and has that mean ε, and the sunlight is AM1.5G. The sphere is far smaller than the wavelength, and a value for a range is a mean over photon energy. The dip is the lowest clear local minimum from 390 to 750 nm, and its place is only rough.", "These are the figures of the magnetic order that is given, and can change much with that order. The plasma energy and colour can be far off if the moments are false.", "The lowest plasmon is taken as the first energy at which ε₁ rises through zero with an ε₂ under 2, or under 5 if that zero is sharp. The strongest peak of energy loss can lie far higher. Over 8 eV ε₁ often grazes zero, so the plasmon can be many eV wide, and another zero could have counted. Its energy hasn't been tested against measurement.", "The remaining notes are on the crystal's structure and ground state.", "r²SCAN puts the magnetic metals Cr, Fe and Co too low in energy beside many of their compounds, so one that has been made can seem unstable, most of all where that element is among its competing phases.", "r²SCAN can give a metal moments that are too large, or that the real one lacks, and can choose the wrong order."], "structure": {"cell": {"a": 4.126, "c": 20.44}, "sites": [["V", "3a", 0, 0, 0], ["V", "6c", 0, 0, 0.2457], ["Fe", "6c", 0, 0, 0.12], ["Fe", "6c", 0, 0, 0.3728], ["Ga", "3b", 0, 0, 0.5]], "relaxed_in": "r²SCAN", "starting_structure": "a calculated one from the Alexandria database"}, "values": {"unscreened_plasma_energy_of_free_electrons_eV": 3.02, "polarisation_of_plasmon_and_onset": "none, as they are those of the mean ε", "lowest_plasmon_eV": 16.4, "interband_onset_eV": null, "reflectance_percent": {"450 nm": 53, "550 nm": 48, "633 nm": 51, "650 nm": 52}, "permittivity_at_633_nm": {"ε1": 2.7, "ε2": 19}, "dip_in_reflectance": {"wavelength_nm": 560, "reflectance_percent": 48}, "interband_ε2": {"0.5 eV": 71, "0.75 eV": 53, "1 eV": 51, "1.25 eV": 34, "1.5 eV": 28, "2 eV": 19, "3 eV": 22, "5 eV": 8.8}, "colour_CIELAB": {"L*": 75, "a*": 3, "b*": -4, "C*": 5}, "sunlight_absorbed_by_an_opaque_piece_percent": 42, "daylight_through_a_10_nm_film_percent": 23, "width_of_hyperbolic_range_eV": 0.0, "absorption_of_a_small_sphere_in_water_um2_per_um3": {"400 to 700 nm": 11, "700 to 1350 nm": 4.6}, "mean_interband_ε2_from_800_to_2500_nm": 45}, "ground_state": {"method": "r²SCAN", "program": "dft", "energy_above_hull_meV_per_atom": 69, "magnetic_order": "ferrimagnetic"}, "notes_on_the_results": {"notes": ["The free electrons' plasma energy is 3.02 eV (3.0 across c and 3.1 along c). The mean ε₁ first rises through zero at 0.63 eV, but with an ε₂ of 59 that is too damped to count as a plasmon. The lowest zero that is sharp, or has little loss, is the plasmon at 16.40 eV.", "Up to 8 eV, the mean ε₂ of the transitions between bands has a local peak of 23 at 2.8 eV. It is already over 1 at 0.3 eV, the lowest energy that is looked at, so no onset is given. A clear window, in which it stays under 1 just above the plasmon, is looked for only where the plasmon lies under 5 eV.", "The absorption of a small sphere of it in water has no strong, clear peak between 0.5 and 5 eV, but rises to 54 μm² per μm³ by 5 eV. The sphere's plasmon needs ε₁ near −3.5 and a small ε₂.", "From 1.24 eV to 1.84 eV, ε₁ is negative for one polarisation and positive for another, and that is the widest of several such stretches. But to count as hyperbolic it has to be larger in size than ε₂ in both, and no such range is 0.05 eV wide. Within that stretch it comes nearest at 1.40 eV, where ε is −2.5 + 30i across c and 2.6 + 30i along c."]}, "run_times": {"this_property": ["r²SCAN single point with independent-particle optics (8 atoms, 864 k-points, 130 bands, k·p interpolation between the k-points, spin-polarised): 2.9 min on 4 vCPUs (AMD EPYC)."]}}